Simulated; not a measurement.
{"material": "amorphous SiO₂/largely crystalline HfO₂ with an oxide layer of 50% Ge and 50% Y", "family": "dipole layers between amorphous silica and largely crystalline hafnia", "design": {"dopant": "Y", "codopant": "Ge", "share": 50}, "added_cations_1e14_per_cm2": {"Ge": 3.63, "Y": 3.63}, "method": "Learned potentials made this structure. NEP89 quenched the two films, and PET-MAD relaxed them, and then, with every mass set to 25 u, melted the middle of the stack at 5000 K, held it at 3200 K for 4.5 ps, cooled it to 1400 K in 9 ps and then to 100 K, and relaxed it. r²SCAN at 500 eV (PAW, Γ point, dipole correction) then relaxed it for up to 12 steps, towards 0.12 eV/Å. Atoms tagged 0 stayed where the potentials put them, and those tagged 2 moved as one body. The undoped stacks' and crystalline oxides' values were calculated beforehand in the DFT code, with the same PAW files. A threshold shift is the vacuum step of a blank, which is the same stack with a layer of HfO₂, less this stack's.", "check_against_measurements": "This method missed its check: for six elements, differences between mean shifts were 0.32 V off, where 0.25 was allowed and predicting no change gives 0.44. That supports a large change's direction, and not its size. The other quantities are unchecked. No measured shift was compared for Ge. Measured with Y alone, in other stacks: −0.14 V for 0.1 nm of its oxide, and −0.22 V for 0.7 nm (Zheng et al., IEEE Transactions on Electron Devices, 2022).", "limits": "There is no silicon channel, gate metal or fixed charge, and the layer was put at the interface by hand. The potentials have no explicit long-range electrostatics. PET-MAD's energies favour large dipoles more than r²SCAN's do, so it probably exaggerates differences between layers. The slab's free faces can set its gap. The melt's height is fixed by an assumed volume for each oxide, which the added thickness mostly repeats.", "note": "This is one small glass. Its step scatters from glass to glass by 0.6 to 1.2 V, depending on the layer, so only the mean of many is a prediction. A state's shares are as the DFT code divides it among the atoms, and another division would give other shares.", "zero_of_the_shifts": "The blank only adds HfO₂ to HfO₂, which should shift nothing, yet its vacuum step lies 0.26 ± 0.05 V from that of the stack with no layer, for an unknown cause. So the zero of these shifts is unsure by about that much, and those from the blank were mostly more negative than the measured ones. This layer's mean shift is negative from the blank and positive from the stack with no layer, so the calculation doesn't show which way it moves a threshold.", "threshold_shift_of_all_cells_V": {"mean": -0.162, "standard_error": 0.073, "cells": 127, "mean_from_the_stack_with_no_layer": 0.098}, "r2SCAN": {"vacuum_step_hafnia_less_silica_eV": -0.378, "slab_gap_eV": 4.141, "highest_filled_state_shares": {"O": 0.95, "Si": 0.0, "Hf": 0.05, "Y": 0.0, "Ge": 0.0}, "lowest_empty_state_shares": {"O": 0.59, "Si": 0.08, "Hf": 0.19, "Y": 0.06, "Ge": 0.08}, "threshold_shift_V": -1.262, "largest_force_left_eV_per_angstrom": 0.081, "dopants": {"Ge": {"effective_coordination_number": 3.94, "oxygen_bond_angstrom": 1.757, "share_of_its_oxygens_on_Si": 0.2, "share_of_its_oxygens_on_Hf": 0.6}, "Y": {"effective_coordination_number": 5.08, "oxygen_bond_angstrom": 2.263, "share_of_its_oxygens_on_Si": 0.5, "share_of_its_oxygens_on_Hf": 0.5}}, "Si_O_Si_bridges": 42, "oxygens_on_one_Si": 12, "O_O_bonds": 0}, "HSE06_on_that_structure": {"vacuum_step_hafnia_less_silica_eV": -0.443, "slab_gap_eV": 5.195}, "structure_from_the_learned_potentials": {"cell_angstrom": [10.5, 10.5, 29.0], "elements": "O O Si O Si O Si O O O O Si O Si O O Si O O O O O O Si O O O O Si O O O Si Si Si O O Si O O Si O Si O O Si Si O O Si O Si Si O Si Si O O O O O O O O O O O Si O O Si Si O O Hf Hf O O O Hf Hf O O O O Hf Hf O Hf O Hf Hf O O O O O O O Hf Hf O O O O O O O O O Hf Hf O O O Hf Hf O O Hf O Hf O O O O Hf O Hf Hf O Hf Hf O O O O O Hf O Hf O O O O O O Y O O O Ge O O O Ge O Y Ge Y O O Y O O Ge", "tags": "0000110011101101010100000011000010000101101100111010111101000110010010101112212211121221222121112122111121111221121212222122211122211222121212211111111111111111111111", "positions_angstrom": [[2.664, 7.051, 7.375], [5.564, 3.476, 7.847], [6.219, 0.589, 6.877], [2.446, 10.055, 8.787], [5.117, 4.088, 11.676], [9.696, 0.165, 9.207], [6.163, 3.412, 6.346], [1.375, 8.033, 5.342], [8.72, 8.535, 11.616], [6.788, 6.487, 9.88], [0.295, 6.96, 11.952], [8.824, 4.387, 7.164], [2.154, 7.091, 16.917], [7.18, 9.856, 14.457], [7.292, 1.156, 7.989], [8.772, 5.648, 13.616], [5.41, 6.345, 5.853], [4.176, 7.125, 9.712], [6.736, 7.254, 5.543], [0.775, 1.91, 12.307], [0.376, 8.959, 7.594], [8.032, 5.595, 7.844], [9.531, 3.603, 8.405], [0.558, 3.048, 8.427], [3.46, 4.846, 8.425], [6.916, 9.828, 6.142], [4.267, 3.578, 12.907], [7.233, 9.97, 10.071], [0.179, 8.973, 5.996], [4.008, 6.889, 5.159], [3.392, 2.081, 8.447], [5.607, 4.732, 5.529], [9.831, 2.833, 16.116], [7.649, 8.38, 6.334], [3.836, 6.4, 8.302], [9.908, 4.815, 6.024], [5.872, 1.86, 5.88], [0.443, 3.236, 11.457], [5.21, 6.528, 7.451], [0.6, 8.864, 10.281], [8.091, 2.848, 11.712], [7.77, 8.082, 7.945], [5.466, 6.919, 10.696], [9.389, 6.924, 9.677], [9.162, 8.438, 5.697], [3.307, 0.58, 7.824], [7.995, 6.795, 8.877], [9.399, 3.738, 11.309], [6.734, 3.754, 11.947], [0.934, 4.253, 5.918], [10.047, 5.675, 17.953], [4.21, 3.451, 8.711], [8.111, 0.651, 9.353], [2.718, 4.383, 16.027], [0.68, 9.787, 8.949], [7.235, 9.202, 11.497], [0.987, 2.714, 5.297], [4.657, 3.455, 10.271], [1.383, 4.032, 7.448], [1.86, 5.415, 5.285], [4.829, 0.07, 7.573], [1.072, 3.081, 9.953], [7.968, 1.826, 10.475], [2.594, 0.757, 6.37], [7.766, 3.491, 6.365], [8.364, 2.312, 13.215], [0.278, 0.039, 5.489], [2.464, 6.873, 5.755], [5.925, 8.235, 11.511], [0.528, 1.597, 7.678], [9.991, 7.83, 10.881], [1.073, 1.298, 6.148], [4.085, 9.77, 15.861], [6.416, 8.501, 14.923], [3.717, 5.382, 19.795], [2.47, 8.707, 23.421], [1.0, 8.71, 22.027], [0.543, 2.679, 15.031], [8.971, 8.718, 21.82], [2.472, 1.705, 23.42], [8.997, 5.228, 19.665], [10.238, 10.348, 20.16], [7.29, 4.651, 18.951], [1.325, 10.458, 23.841], [8.772, 9.631, 14.802], [2.472, 5.203, 23.418], [10.388, 3.456, 22.305], [2.005, 4.974, 18.789], [7.725, 5.208, 23.405], [3.77, 6.955, 23.79], [5.134, 6.957, 22.315], [10.36, 1.708, 19.421], [3.768, 10.456, 23.796], [5.723, 1.274, 18.125], [8.508, 1.83, 18.726], [0.69, 5.981, 14.689], [8.971, 1.707, 21.823], [4.703, 10.432, 20.231], [1.003, 5.205, 22.022], [5.132, 10.457, 22.317], [1.958, 3.351, 17.693], [0.646, 0.658, 17.676], [7.842, 7.146, 19.186], [3.207, 1.545, 15.131], [3.717, 8.711, 21.834], [5.082, 5.719, 11.698], [10.12, 3.593, 20.201], [1.965, 2.261, 19.46], [0.025, 3.085, 17.574], [6.247, 8.708, 22.021], [5.136, 3.456, 22.314], [9.763, 10.068, 16.661], [4.578, 3.485, 20.065], [6.249, 1.705, 22.028], [3.416, 1.893, 17.522], [10.39, 6.957, 22.303], [8.833, 8.822, 19.667], [9.022, 6.96, 23.773], [6.579, 10.455, 23.839], [7.724, 8.708, 23.406], [8.975, 5.209, 21.82], [4.064, 8.666, 19.485], [1.324, 3.457, 23.841], [9.02, 10.46, 23.783], [3.721, 1.704, 21.834], [2.616, 7.235, 19.757], [3.925, 1.653, 19.567], [8.061, 9.824, 17.775], [7.726, 1.706, 23.41], [10.386, 10.46, 22.308], [3.769, 3.452, 23.79], [0.99, 6.982, 18.549], [2.378, 0.14, 16.537], [6.249, 5.208, 22.02], [6.58, 3.46, 23.836], [1.327, 6.954, 23.836], [5.116, 6.839, 20.093], [9.019, 3.459, 23.776], [6.444, 6.207, 18.078], [3.721, 5.203, 21.834], [5.07, 1.624, 16.072], [1.003, 1.708, 22.025], [6.581, 6.959, 23.834], [5.65, 3.36, 15.614], [6.496, 0.614, 15.168], [7.204, 6.106, 16.287], [7.332, 10.116, 20.124], [10.06, 0.942, 13.846], [5.293, 8.109, 17.746], [10.205, 8.396, 17.797], [8.858, 4.056, 15.818], [5.045, 8.338, 15.985], [10.198, 7.025, 20.203], [4.397, 6.81, 15.345], [1.063, 4.435, 12.416], [7.255, 0.643, 18.72], [9.106, 1.41, 15.93], [9.373, 6.237, 15.935], [10.469, 5.734, 13.147], [7.18, 4.23, 14.438], [0.861, 10.112, 15.314], [7.108, 10.101, 12.834], [2.464, 3.292, 14.03], [4.458, 5.458, 17.826], [2.912, 9.746, 18.324], [3.37, 5.956, 16.462]]}, "structure_after_r2SCAN": {"cell_angstrom": [10.5, 10.5, 29.0], "elements": "O O Si O Si O Si O O O O Si O Si O O Si O O O O O O Si O O O O Si O O O Si Si Si O O Si O O Si O Si O O Si Si O O Si O Si Si O Si Si O O O O O O O O O O O Si O O Si Si O O Hf Hf O O O Hf Hf O O O O Hf Hf O Hf O Hf Hf O O O O O O O Hf Hf O O O O O O O O O Hf Hf O O O Hf Hf O O Hf O Hf O O O O Hf O Hf Hf O Hf Hf O O O O O Hf O Hf O O O O O O Y O O O Ge O O O Ge O Y Ge Y O O Y O O Ge", "tags": "0000110011101101010100000011000010000101101100111010111101000110010010101112212211121221222121112122111121111221121212222122211122211222121212211111111111111111111111", "positions_angstrom": [[2.664, 7.051, 7.375], [5.564, 3.476, 7.847], [6.219, 0.589, 6.877], [2.446, 10.055, 8.787], [5.208, 4.054, 11.658], [9.72, 0.158, 9.21], [6.163, 3.412, 6.346], [1.375, 8.033, 5.342], [8.724, 8.459, 11.544], [6.816, 6.496, 9.878], [0.334, 6.911, 11.9], [8.824, 4.387, 7.164], [2.367, 6.845, 16.787], [7.303, 9.655, 14.391], [7.292, 1.156, 7.989], [8.849, 5.566, 13.561], [5.41, 6.345, 5.853], [4.181, 7.107, 9.716], [6.736, 7.254, 5.543], [0.916, 1.878, 12.264], [0.376, 8.959, 7.594], [8.032, 5.595, 7.844], [9.531, 3.603, 8.405], [0.558, 3.048, 8.427], [3.46, 4.846, 8.425], [6.916, 9.828, 6.142], [4.386, 3.501, 12.886], [7.25, 9.958, 10.045], [0.179, 8.973, 5.996], [4.008, 6.889, 5.159], [3.392, 2.081, 8.447], [5.607, 4.732, 5.529], [9.911, 2.671, 16.021], [7.649, 8.38, 6.334], [3.836, 6.4, 8.302], [9.908, 4.815, 6.024], [5.872, 1.86, 5.88], [0.52, 3.221, 11.456], [5.21, 6.528, 7.451], [0.619, 8.841, 10.266], [8.16, 2.803, 11.695], [7.77, 8.082, 7.945], [5.481, 6.899, 10.689], [9.442, 6.892, 9.613], [9.162, 8.438, 5.697], [3.307, 0.58, 7.824], [8.016, 6.795, 8.87], [9.474, 3.69, 11.3], [6.822, 3.732, 11.916], [0.934, 4.253, 5.918], [10.198, 5.427, 17.809], [4.21, 3.451, 8.711], [8.13, 0.638, 9.336], [2.82, 4.136, 15.844], [0.693, 9.776, 8.948], [7.253, 9.16, 11.451], [0.987, 2.714, 5.297], [4.698, 3.442, 10.256], [1.383, 4.032, 7.448], [1.86, 5.415, 5.285], [4.829, 0.07, 7.573], [1.115, 3.084, 9.935], [8.005, 1.827, 10.425], [2.594, 0.757, 6.37], [7.766, 3.491, 6.365], [8.462, 2.179, 13.143], [0.278, 0.039, 5.489], [2.464, 6.873, 5.755], [5.918, 8.231, 11.483], [0.528, 1.597, 7.678], [10.022, 7.778, 10.842], [1.073, 1.298, 6.148], [4.19, 9.458, 15.662], [6.578, 8.256, 14.79], [3.794, 5.106, 19.635], [2.584, 8.44, 23.254], [1.114, 8.443, 21.861], [0.666, 2.524, 14.975], [9.084, 8.451, 21.653], [2.586, 1.438, 23.254], [9.146, 4.966, 19.503], [10.37, 10.07, 19.986], [7.436, 4.376, 18.804], [1.438, 10.191, 23.675], [8.902, 9.447, 14.664], [2.585, 4.936, 23.252], [10.502, 3.189, 22.138], [2.123, 4.702, 18.572], [7.838, 4.942, 23.238], [3.883, 6.689, 23.624], [5.248, 6.69, 22.148], [10.497, 1.452, 19.29], [3.882, 10.189, 23.629], [5.849, 1.046, 18.018], [8.644, 1.558, 18.588], [0.717, 6.063, 14.67], [9.085, 1.44, 21.656], [4.779, 10.16, 20.052], [1.117, 4.939, 21.855], [5.246, 10.19, 22.151], [2.049, 3.069, 17.493], [0.796, 0.421, 17.521], [7.979, 6.879, 19.043], [3.359, 1.288, 14.973], [3.83, 8.444, 21.668], [5.141, 5.682, 11.681], [10.25, 3.335, 20.055], [2.092, 2.035, 19.294], [0.107, 2.855, 17.484], [6.36, 8.441, 21.855], [5.249, 3.189, 22.148], [9.903, 9.863, 16.51], [4.708, 3.233, 19.912], [6.362, 1.438, 21.862], [3.522, 1.594, 17.372], [10.503, 6.69, 22.137], [8.957, 8.568, 19.513], [9.135, 6.694, 23.606], [6.692, 10.188, 23.673], [7.837, 8.442, 23.24], [9.088, 4.942, 21.653], [4.16, 8.393, 19.308], [1.438, 3.19, 23.675], [9.133, 10.193, 23.616], [3.834, 1.437, 21.668], [2.731, 6.94, 19.63], [4.049, 1.416, 19.427], [8.203, 9.572, 17.633], [7.84, 1.439, 23.244], [10.5, 10.193, 22.141], [3.882, 3.186, 23.624], [1.142, 6.736, 18.369], [2.518, -0.143, 16.352], [6.362, 4.942, 21.854], [6.693, 3.194, 23.669], [1.44, 6.688, 23.669], [5.236, 6.546, 19.901], [9.133, 3.192, 23.609], [6.537, 5.937, 18.017], [3.834, 4.936, 21.668], [5.196, 1.414, 15.982], [1.116, 1.441, 21.859], [6.694, 6.692, 23.668], [5.78, 3.139, 15.551], [6.638, 0.352, 15.199], [7.246, 5.88, 16.18], [7.449, 9.846, 19.979], [10.135, 0.81, 13.749], [5.419, 7.857, 17.592], [10.312, 8.099, 17.53], [8.971, 3.911, 15.715], [5.184, 8.056, 15.829], [10.345, 6.787, 20.029], [4.572, 6.514, 15.174], [1.138, 4.401, 12.427], [7.382, 0.384, 18.58], [9.227, 1.227, 15.811], [9.434, 6.178, 15.911], [10.545, 5.712, 13.135], [7.216, 4.258, 14.469], [0.969, 9.938, 15.138], [7.168, 10.034, 12.8], [2.569, 2.987, 13.873], [4.58, 5.164, 17.677], [2.98, 9.38, 18.123], [3.527, 5.675, 16.296]]}, "run_times": ["melt and quench of 2 cells with the learned potential PET-MAD, 64 runs (166 atoms): 2,985 to 5,822 s each on 4 vCPUs (AMD EPYC, Intel Xeon).", "r²SCAN relaxation, 128 runs (166 atoms): 103 to 894 s each on 16 vCPUs (AMD EPYC, Intel Xeon).", "HSE06 single point, 4 runs (166 atoms): 470 to 863 s each on 16 vCPUs (AMD EPYC, Intel Xeon)."]}